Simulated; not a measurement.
{"formula": "RbNdTa2O7", "space_group": "P4/mmm", "property": "surface energy and band edges", "of": {"face": "(1 0 2)", "terminations": ["O, with O at 0.32 Å, RbNd at 1.03 Å, Ta at 1.34 Å, O at 1.59 Å and O at 2.06 Å beneath it as cut", "O, with Ta at 1.02 Å, O at 1.27 Å and O at 2.30 Å beneath it as cut"]}, "method": {"name": "r²SCAN on a slab", "program": "our DFT code"}, "notes": ["The cut isn't flat, but goes round some atoms.", "The slab's two sides differ, so its energy and stress are their means, and any pair of numbers is in the order of the terminations.", "The slab is bare and stoichiometric. A learned potential (PET-OMat) chose its cut and starting positions, from which r²SCAN relaxed it, with its middle held.", "The values leave out spin–orbit coupling.", "The remaining notes are on the crystal's structure and ground state.", "Nd is calculated as trivalent, with its 4f electrons held in the core, so their moment and levels are left out. Its PAW file is pslibrary's, regenerated with an added f projector that was set by agreement with VASP.", "The gap in r²SCAN is usually too narrow, but the 4f levels that are left out, above all Pr's and Tb's, can really lie inside a wide gap, and make the real one narrower still.", "The ground state's values with spin–orbit coupling are our DFT code's without it, plus the changes that VASP finds in r²SCAN, since our DFT code can't add it with our PAW files that hold 4f electrons in the core."], "caution": "Some of these results are doubtful; see the notes after them.", "values": {"mean_surface_energy_J_per_m2": null, "ionisation_energy_eV": null, "electron_affinity_eV": null}, "structure": {"cell": {"a": 3.864, "c": 11.187}, "sites": [["Rb", "1a", 0, 0, 0], ["Nd", "1b", 0, 0, 0.5], ["Ta", "2h", 0.5, 0.5, 0.2985], ["O", "1d", 0.5, 0.5, 0.5], ["O", "2h", 0.5, 0.5, 0.1388], ["O", "4i", 0, 0.5, 0.3381]], "relaxed_in": "r²SCAN", "starting_structure": "a calculated one from the Open Quantum Materials Database", "slab": {"atoms": 66, "thickness_A": 19.1, "surface_cell": {"a": 3.86, "b": 13.6, "gamma": 90.0}}}, "ground_state": {"method": "r²SCAN", "program": "our DFT code", "energy_above_hull_meV_per_atom": 42, "magnetic_order_without_4f_moments": "none"}, "notes_on_the_results": {"notes": ["More than 3.5 Å below the face, neighbouring atoms move 1.3 Å against each other as the slab relaxes, so it may no longer be a piece of this crystal. So its figures are unreliable, and none is given as a value.", "The cut breaks 15.2 Rb–O (3.14 Å), 7.6 Nd–O (2.65 to 2.73 Å) and 3.8 Ta–O (1.98 Å) bonds per nm², for the two new faces together."], "on_the_method": {"known_error": "None applies, since it gives no value."}}, "run_times": {"this_property": ["The learned potential PET-OMat, first guess at the structure, which DFT may not use (11 atoms): 11 s on 4 vCPUs (AMD EPYC).", "The learned potential PET-OMat, screening and relaxations of candidate slabs, 4 runs (at most 128 atoms): from 73 s (1 face) to 8.1 min (12 faces) on 16 vCPUs (AMD EPYC), summing to 19 min.", "Our DFT code, r²SCAN single point, 13 runs: from 18 s (88 atoms, 2 k-points, cell with vacuum) to 1.8 min (55 atoms, 70 k-points, cell with vacuum) on 16 vCPUs (AMD EPYC), summing to 8.7 min.", "Our DFT code, r²SCAN single point, 7 runs: from 10 s (11 atoms, 84 k-points) to 43 s (33 atoms, 12 k-points, cell with vacuum) on 4 vCPUs (AMD EPYC), summing to 2.2 min.", "Our DFT code, r²SCAN relaxation in a fixed cell, 8 runs (cell with vacuum): from 30 s (33 atoms, 10 k-points, 8 steps) to 2.5 min (132 atoms, 6 k-points, 9 steps) on 16 vCPUs, summing to 11 min.", "Our DFT code, r²SCAN single point with band energies, 4 runs (cell with vacuum): from 57 s (55 atoms, 12 k-points, bands at 21 k-points) to 2.2 min (110 atoms, 6 k-points, bands at 14 k-points) on 16 vCPUs (AMD EPYC), summing to 6.3 min.", "Our DFT code, r²SCAN single point with band energies (11 atoms, 50 k-points, bands at 1 k-point): 7 s on 4 vCPUs (AMD EPYC).", "Our DFT code, HSE06 single point with band energies (11 atoms, 50 k-points, bands at 3 k-points): 57 s on 16 vCPUs (AMD EPYC).", "Our DFT code, HSE06 single point (33 atoms, 8 k-points, cell with vacuum): 7.8 min on 16 vCPUs (AMD EPYC).", "Our DFT code, HSE06 single point (88 atoms, 2 k-points, cell with vacuum): 49 min on 32 vCPUs (AMD EPYC).", "Together these used 41 vCPU-hours.", "These runs were for 5 cuts of its faces together."]}}